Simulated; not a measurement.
{"formula": "K3NbTe4", "space_group": "I-43m", "property": "band gap", "method": {"name": "HSE06, without phonons or spin–orbit coupling, but for the values that name the coupling", "program": "dft", "known_error": "In our tests on 150 semiconductors to which it gave 1 to 4 eV, HSE06 missed the measured gap by 0.3 eV on average, and was up to about 1 eV too narrow in ionic ones."}, "notes": ["The change that spin–orbit coupling makes to the gap is from HSE06 made self-consistent with it.", "In our tests on 16 gaps under 4 eV, HSE06 with the coupling was 0.2 eV narrower than measured on average, and it can be 1 eV narrower in an ionic crystal."], "caution": "The crystal's structure or ground state is in some doubt; see the notes after the results.", "structure": {"cell": {"a": 8.455}, "sites": [["K", "6b", 0, 0.5, 0.5], ["Nb", "2a", 0, 0, 0], ["Te", "8c", 0.1798, 0.1798, 0.1798]], "relaxed_in": "r²SCAN+rVV10", "starting_structure": "a calculated one, made by putting other elements into a structure from the Materials Project or the Crystallography Open Database and relaxing it with the learned potential PET-OMat"}, "values": {"band_gap_eV": 1.58, "gap_type": "direct", "valence_top_at": "H", "conduction_bottom_at": "H", "least_direct_gap_eV": 1.58, "band_gap_with_spin_orbit_eV": 1.4, "least_direct_gap_with_spin_orbit_eV": 1.4}, "ground_state": {"method": "r²SCAN+rVV10", "program": "dft", "energy_above_hull_meV_per_atom": 20, "band_gap_eV": 1.17, "band_gap_with_spin_orbit_eV": 1.02, "magnetic_order": "none"}, "notes_on_the_results": {"notes": ["The remaining notes are on the crystal's structure and ground state.", "The crystal lies 20 meV per atom above another structure of this formula, one built by analogy with a form of K₃NbS₄, in space group Pnma."]}, "run_times": {"this_property": ["HSE06 single point (8 atoms, 4×4×4 k-mesh): 11 s on 16 vCPUs (AMD EPYC).", "HSE06 single point with band energies (8 atoms, 3×3×3 k-mesh, bands at 2 k-points): 11 s on 16 vCPUs (AMD EPYC).", "HSE06+SOC single point with band energies (8 atoms, 3×3×3 k-mesh, bands at 2 k-points): 91 s on 16 vCPUs (AMD EPYC).", "Together these used 30 vCPU-minutes."]}}